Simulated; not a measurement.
{"formula": "Tl2SeO4", "space_group": "Pnma", "property": "the elastic constants, and the bulk, shear and Young's moduli", "method": {"name": "small strains, starting from the crystal as relaxed in LDA", "program": "our DFT code", "run_in": "LDA", "as_run": ["Our DFT code strained the relaxed crystal, in LDA."], "in_general": "The cell is strained slightly along each independent direction, its atoms are relaxed, and the elastic constants are read from the stresses, in the ground state's own method and magnetic order. The moduli are Hill's means for a dense polycrystal at 0 K. They say how a perfect crystal gives at first, and nothing of when it yields or breaks. Our DFT code, VASP or ABINIT gives the forces and stresses, and our own scripts fit the constants to them. Outside our DFT code they also relax the atoms, and they correct VASP's stress for its cutoff."}, "notes": ["Our DFT code strained the relaxed crystal, in LDA."], "structure": {"cell": {"a": 7.658, "b": 5.659, "c": 11.177}, "sites": [["Tl", "4c", 0.0431, 0.25, 0.2342], ["Tl", "4c", 0.3174, 0.25, 0.9052], ["Se", "4c", 0.2829, 0.25, 0.5737], ["O", "4c", 0.3015, 0.25, 0.426], ["O", "4c", 0.4743, 0.25, 0.6409], ["O", "8d", 0.1742, 0.0085, 0.612]], "relaxed_in": "LDA", "starting_structure": "a measured one from the Crystallography Open Database"}, "values": {"bulk_modulus_in_GPa": 39, "shear_modulus_in_GPa": 10, "Young's_modulus_in_GPa": 27}, "notes_on_the_results": {"notes": ["Elastic constants in GPa (atoms relaxed under strains of about 1%, x along a and y in the plane of a and b): C₁₁ = 45.7, C₁₂ = 27.0, C₁₃ = 35.8, C₂₂ = 62.5, C₂₃ = 32.9, C₃₃ = 53.8, C₄₄ = 7.9, C₅₅ = 11.9, C₆₆ = 9.0.", "A polycrystal, by Hill's mean: bulk modulus 38.9 GPa, shear modulus 9.8 GPa, Young's modulus 27.0 GPa, Poisson's ratio 0.38."]}, "run_times": {"this_calculation": ["Our DFT code, LDA relaxation in a fixed cell for the elastic constants, 7 runs (28 atoms, 36 k-points): from 5 s (1 step) to 35 s (7 steps) on 16 vCPUs, summing to 2.5 min."]}}